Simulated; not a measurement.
{"formula": "Na2PbTeO6", "space_group": "Pnn2", "property": "spin–orbit splittings at the band edges", "method": {"name": "r²SCAN with spin–orbit coupling", "program": "dft", "known_error": "In our tests on 11 semiconductors with no atom heavier than tellurium, r²SCAN's split-off energies were typically 5% under the measured ones (in Carrier and Wei, arXiv:cond-mat/0403409), while its gaps are usually too narrow, and its spin splittings have had only one test against measurement (Sakano et al., arXiv:1205.3005)."}, "notes": ["The bands, and so the gap, were made self-consistent with spin–orbit coupling, with no atom moved.", "Coordinates of k are in the reciprocal axes of the conventional cell.", "The remaining notes are on the crystal's structure and ground state.", "The gap in r²SCAN is typically 20 to 30% too narrow, by our tests."], "values": {"r²SCAN_gap_without_the_coupling_eV": 1.63, "r²SCAN_gap_with_the_coupling_eV": 1.65, "valence_top_at": "near k = (0.17, 0, 0)", "conduction_bottom_at": "Γ", "valence_spin_splitting_meV": 3, "valence_spin_splitting_coefficient_α_eV_Å": "under 0.05", "conduction_spin_splitting_meV": 0, "conduction_spin_splitting_coefficient_α_eV_Å": "under 0.05"}, "structure": {"cell": {"a": 5.479, "b": 5.527, "c": 8.688}, "sites": [["Na", "2a", 0, 0, 0], ["Na", "2b", 0, 0.5, 0.1341], ["Pb", "2a", 0, 0, 0.4166], ["Te", "2b", 0, 0.5, 0.7197], ["O", "4c", 0.1435, 0.2796, 0.5706], ["O", "4c", 0.1591, 0.3163, 0.8854], ["O", "4c", 0.2058, 0.1872, 0.2263]], "relaxed_in": "r²SCAN", "starting_structure": "a guess, made by putting other elements into another crystal's structure, and relaxing or resizing it with learned potentials"}, "ground_state": {"method": "r²SCAN", "program": "dft", "energy_above_hull_meV_per_atom": 0, "magnetic_order": "none"}, "notes_on_the_results": {"notes": ["Without the coupling, neither edge is a threefold level that lies clear of the other bands, so no split-off energy is given.", "Spins at the valence edge: the band's two branches lie 2.6 meV apart. The edge lies 0.191 Å⁻¹ from Γ, where time reversal makes them meet, and 1.2 meV higher than the band there. Near Γ they have no splitting that is linear in k, or one with a coefficient under 0.05 eV Å. The fit gives about 0.018, which is too small to be resolved here.", "Spins at the conduction edge: the band's two branches lie within 1 meV of each other. Near Γ they have no splitting that is linear in k, or one with a coefficient under 0.05 eV Å. The fit gives about 0.025, which is too small to be resolved here."]}, "run_times": {"this_property": ["r²SCAN+SOC single point with band energies (20 atoms, 36 k-points, with a search for the band edges over many further k-points): 49 s on 16 vCPUs (AMD EPYC)."]}}